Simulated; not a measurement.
{"formula": "In2GaF5", "space_group": "I4mm", "property": "Bader charges", "method": {"name": "r²SCAN+rVV10, with Bader's analysis of the density", "program": "our DFT code", "known_error": "In our tests on over 100 crystals, our DFT code's and VASP's mean charges of an element differed by 0.01 e in the median, and by about 0.3 e at most, in perchlorates, where our DFT code's match a calculation with all the electrons."}, "notes": ["A Bader charge is not an oxidation state: in a salt it's usually smaller, and in an alloy it also counts how the atoms share the space.", "Our own script averages the atoms' charges, and gives any maximum of the density on a bond between two like atoms of a non-metal or metalloid to those atoms.", "The remaining notes are on the crystal's structure and ground state.", "The gap of a halide in r²SCAN+rVV10 is typically 25 to 35% too narrow, by our tests."], "caution": "The crystal's structure or ground state is in some doubt; see the notes after the results.", "values": {"mean_charges_e": {"In": 0.93, "Ga": 2.13, "F": -0.8}, "mean_basin_volumes_Å3": {"In": 29.6, "Ga": 7.8, "F": 15.7}}, "structure": {"cell": {"a": 5.852, "c": 8.836}, "sites": [["In", "4b", 0, 0.5, 0], ["Ga", "2a", 0, 0, 0.2232], ["F", "2a", 0, 0, 0.4259], ["F", "8c", 0.2166, 0.2166, 0.1638]], "relaxed_in": "r²SCAN+rVV10", "starting_structure": "a calculated one from the Alexandria database"}, "ground_state": {"method": "r²SCAN+rVV10", "program": "our DFT code", "energy_above_hull_meV_per_atom": 122, "magnetic_order": "none"}, "notes_on_the_results": {"notes": ["The basins leave out 4% of the cell, where the density is under 0.001 electrons per bohr³.", "The remaining notes are on the crystal's structure and ground state.", "Another structure of this formula, one from Alexandria in space group C2/c, lies 86 meV per atom below the crystal."]}, "run_times": {"this_property": ["Our DFT code, r²SCAN+rVV10 single point with Bader charges (8 atoms, 245 k-points): 18 s on 4 vCPUs (AMD EPYC)."]}}